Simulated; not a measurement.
{"formula": "Y3Mg3CuAuAl", "space_group": "P-6", "property": "plasma frequency and Fermi velocity", "method": {"name": "r²SCAN", "program": "The DFT code and BoltzTraP2 26.3.1", "known_error": "In our tests on 28 metals, its plasma frequencies missed the measured ones by 13% in the median and were mostly too high, most of all in the magnets Fe and FeSn, at 1.7 and 2.6 times the measured."}, "notes": ["BoltzTraP2 interpolated the bands from 126 irreducible k-points. The sums over the Fermi surface are at 300 K, without spin–orbit coupling. The plasma frequency is Drude's, unscreened. All electrons are taken to have one mean free path λ, which isn't calculated. Correlations that make electrons heavier are left out."], "structure": {"cell": {"a": 7.685, "c": 3.981}, "sites": [["Y", "3j", 0.0123, 0.4144, 0], ["Mg", "3k", 0.2431, 0.2386, 0.5], ["Cu", "1a", 0, 0, 0], ["Au", "1d", "1/3", "2/3", 0.5], ["Al", "1f", "2/3", "1/3", 0.5]], "relaxed_in": "r²SCAN", "starting_structure": "a calculated one from the Open Quantum Materials Database"}, "values": {"plasma_frequency_eV": 3.34, "rms_fermi_velocity_1e5_m_per_s": 4.24, "resistivity_times_mean_free_path_1e-16_ohm_m2": 20.3, "lowest_plasma_frequency_eV": 1.89, "highest_plasma_frequency_eV": 5.14, "resistivity_times_mean_free_path_along_best_axis_1e-16_ohm_m2": 8.39, "resistivity_times_mean_free_path_along_worst_axis_1e-16_ohm_m2": 70.6}, "ground_state": {"method": "r²SCAN", "program": "dft", "energy_above_hull_meV_per_atom": 9, "magnetic_order": "none"}, "notes_on_the_results": {"notes": ["The plasma frequency is 1.89 eV in the ab plane and 5.14 along c, with a root mean square of 3.34. On their own k-mesh, these sums have 0.54 states per eV and atom at the Fermi level.", "The resistivity times λ is 70.6 × 10⁻¹⁶ Ω m² in the ab plane and 8.39 along c, with a harmonic mean of 20.3."]}, "run_times": {"this_property": ["r²SCAN single point with band energies (9 atoms, 250 k-points, bands at 56 k-points): 22 s on 4 vCPUs (AMD EPYC).", "r²SCAN single point with band energies, 2 runs (9 atoms, 250 k-points): 11 s (bands at 126 k-points) and 22 s (bands at 320 k-points) on 16 vCPUs (AMD EPYC).", "BoltzTraP2, band interpolation and Boltzmann transport, 2 runs (9 atoms, 6 bands): 6 s (56 irreducible k-points) and 7 s (126 irreducible k-points) on 4 vCPUs (AMD EPYC).", "Together these used 11 vCPU-minutes."]}}